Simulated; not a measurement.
{"material": "NiGe on GaSb(001)", "family": "semiconductors under one contact", "design": {"semiconductor": "GaSb", "face": "(001)", "contact": "NiGe"}, "name": "NiGe on GaSb(001)", "semiconductor": "GaSb", "semiconductor_face": "(001)", "contact": "NiGe", "contact_structure": "MnP type", "contact_space_group": "Pnma", "spin": "none, so any magnetic order is left out", "terminating_element": null, "segregated_element": null, "method": "Periodic cells of alternating semiconductor and contact, each with two interfaces and its own orientation of the contact, which takes the strain. The learned potential PET-MAD chose each cell's endings and arrangement. Our DFT code then relaxed all but the semiconductor's middle in r²SCAN (PAW, 480 eV). A barrier joins r²SCAN's Fermi level to the bulk's HSE06 band edges through the electrostatic potential in that middle, with spin–orbit coupling in the valence edge. It and the interface energy are means of the cell's two interfaces. The interface energy is against the bulk semiconductor and the strained contact, whose strain energy is the learned potential's, at the chemical potentials given, which are in the middle of any range that is left free, and against the pure element for any added atoms. That with no reservoir has each cell at the potentials that favour it least, of those that the two crystals allow. A relaxation has settled once its forces are under 0.12 eV/Å and the next step promises under 0.03 eV, or once they are under 0.35 eV/Å and two steps have gained under 0.03 eV.", "check_against_measurements": {"summary": "The calculated electron barriers were compared with 84 published values, for cleanly laid metals and a few silicides on 16 semiconductors, and their difference between two semiconductors under one contact was 0.42 eV off (root mean square), or 0.38 eV without two partly finished cases. Diamond, SiC, GaN and ZnO were then set aside, as their barriers had been 0.6 to 1.2 eV off in separate checks of changing the contact, and on the other eleven it was 0.30 eV off, against 0.58 eV for predicting none, with barriers that were 0.16 eV too low on average, and nearly 0.4 eV on ZnS, ZnTe and CdTe. The difference between two contacts on one III–V crystal was worse than predicting none, and so was that between two nitrides or other such compounds on Si or Ge. On Ge, counting a later comparison, six of the seven contacts that were calculated under 0.35 eV measure 0.49 to 0.60. The ordered alloys, InAs, GaSb, AlSb, AlP, BP, BAs, BeTe, CdSe, the polar faces of CdS, compound contacts on any of these but Si and Ge, hole barriers, interface energies and the effect of changing the face are unchecked.", "properties": {"electron barrier": {"bar": "missed, with an error in a change of 0.42 eV, against a bar of 0.40 and 1.50 for predicting no change, once two partly finished cases are counted", "least_change_taken_as_resolved": "0.45 eV"}}, "failed": {"a barrier's change between two contacts on one III–V crystal": "an error in a change of 0.22 eV, against a bar of 0.40 and 0.17 for predicting no change", "a barrier's change between two nitrides or other such compounds on Si or Ge": "an error in a change of 0.36 eV, against a bar of 0.40 and 0.26 for predicting no change"}}, "notes": ["every interface is clean and at 0 K; the search lets the outer 3 to 4 Å of each crystal mix, which for a reactive metal can take up most or all of the contact, as that may be only 11 Å thick", "the search is short and can miss the lowest arrangement, and the barriers have no image lowering or band bending", "the k-mesh is shifted to leave out the zone's centre, so states at a band's very edge aren't sampled; a negative barrier means that the Fermi level lies in the band, and its size is rough", "VASP supplied the band edges' small steps from the k-mesh to the true extrema, and the spin–orbit shift"], "electron_barrier_eV": 0.31, "hole_barrier_eV": 0.22, "hse06_band_gap_eV": 0.54, "interface_energy_J_per_m2": 0.85, "interface_energy_with_no_reservoir_J_per_m2": 1.19, "values_are": "means over the cells", "cells_without_a_result": 0, "barrier_standard_error_eV": 0.1, "barrier_standard_error_is": "from the 0.14 eV by which such a contact's cells usually scatter", "chemical_potentials_against_the_elements_eV": {"Ga": -0.23, "Sb": -0.23, "Ni": -0.26, "Ge": -0.26}, "cells": [{"contact_face": "(110)", "contact_strains_percent": [5.7, -3.1], "area_angstrom2": 37.6, "formula": "Ga18Ge18Ni22Sb16", "electron_barrier_eV": 0.3, "hole_barrier_eV": 0.23, "interface_energy_J_per_m2": 0.74, "rough_electron_barriers_at_the_semiconductors_upper_and_lower_faces_from_the_field_in_its_middle_eV": [0.36, 0.25], "k_mesh": [4, 4, 1], "largest_force_eV_per_angstrom": 0.083, "relaxation_settled": true, "thickest_mixed_layer_angstrom": 0.8, "contact_atoms": 40, "contact_atoms_over_3.6_angstrom_from_the_semiconductors": 22, "structure_from_the_learned_potential": {"lattice_angstrom": [[4.336, 4.336, 0.0], [-4.336, 4.336, 0.0], [2.089, 1.962, 39.535]], "species": ["Ni", "Ni", "Ge", "Ge", "Ni", "Ni", "Ge", "Ge", "Ni", "Ni", "Ga", "Ga", "Ni", "Sb", "Sb", "Ga", "Ga", "Sb", "Sb", "Ga", "Ga", "Sb", "Sb", "Ga", "Ga", "Sb", "Sb", "Ga", "Ga", "Sb", "Sb", "Ga", "Ga", "Sb", "Sb", "Ga", "Ga", "Sb", "Sb", "Ga", "Ga", "Sb", "Sb", "Ni", "Ga", "Ga", "Ni", "Ni", "Ge", "Ge", "Ni", "Ni", "Ge", "Ge", "Ni", "Ni", "Ge", "Ge", "Ni", "Ni", "Ge", "Ge", "Ni", "Ni", "Ge", "Ge", "Ni", "Ni", "Ge", "Ge", "Ni", "Ni", "Ge", "Ge"], "cartesian_positions_angstrom": [[0.198, 1.253, -15.515], [0.18, 5.628, -15.439], [-3.146, 3.526, -14.723], [2.405, 5.216, -14.602], [-1.065, 7.33, -14.117], [-0.904, 3.044, -14.016], [1.112, 2.072, -13.393], [-0.322, 5.239, -13.078], [1.748, 4.284, -12.558], [-2.417, 4.315, -12.491], [-0.228, 8.152, -12.084], [-2.022, 2.113, -11.897], [-1.792, 6.492, -11.522], [-2.132, 4.548, -9.999], [2.125, 4.126, -10.0], [0.008, 0.028, -8.502], [-0.023, 4.313, -8.411], [-0.01, 2.147, -6.898], [0.014, 6.525, -6.932], [-2.168, 2.168, -5.366], [2.168, 2.168, -5.366], [-2.168, 4.336, -3.833], [2.168, 4.336, -3.833], [0.0, 0.0, -2.3], [0.0, 4.336, -2.3], [0.0, 2.168, -0.766], [0.0, 6.504, -0.766], [-2.168, 2.168, 0.766], [2.168, 2.168, 0.766], [-2.168, 4.336, 2.3], [2.168, 4.336, 2.3], [0.0, 0.0, 3.833], [0.0, 4.336, 3.833], [0.0, 2.168, 5.366], [0.0, 6.504, 5.366], [-2.168, 2.178, 6.912], [2.168, 2.154, 6.892], [2.156, 4.322, 8.425], [-2.149, 4.346, 8.463], [4.321, 4.322, 9.948], [0.028, 4.337, 10.016], [-0.189, 2.133, 11.518], [0.136, 6.526, 11.539], [-2.199, 2.396, 13.006], [2.213, 2.227, 13.15], [-0.771, 4.045, 13.761], [0.062, 1.811, 14.088], [0.087, 6.124, 14.174], [2.217, 5.026, 14.592], [-3.712, 3.986, 14.673], [2.505, 2.897, 15.441], [-1.852, 2.829, 15.611], [-0.794, 5.177, 16.158], [0.393, 2.554, 16.339], [1.448, 4.755, 16.929], [-2.96, 4.762, 16.927], [3.56, 3.739, 17.438], [1.739, 6.905, 17.823], [-0.414, 5.878, 18.401], [-0.473, 1.566, 18.356], [0.549, 3.756, 18.934], [-2.59, 5.557, 19.198], [2.764, 3.428, 19.732], [-1.592, 3.451, 19.818], [0.538, 6.78, 20.4], [3.105, 5.566, 20.638], [0.923, 4.557, 21.206], [-3.444, 4.601, 21.226], [1.903, 2.44, 21.777], [-1.231, 4.208, 22.081], [-0.239, 6.354, 22.653], [-0.251, 2.09, 22.673], [1.89, 5.435, 23.25], [4.45, 4.176, 23.451]]}, "structure_relaxed_in_r2scan": {"lattice_angstrom": [[4.336, 4.336, 0.0], [-4.336, 4.336, 0.0], [2.091, 2.049, 39.523]], "species": ["Ni", "Ni", "Ge", "Ge", "Ni", "Ni", "Ge", "Ge", "Ni", "Ni", "Ga", "Ga", "Ni", "Sb", "Sb", "Ga", "Ga", "Sb", "Sb", "Ga", "Ga", "Sb", "Sb", "Ga", "Ga", "Sb", "Sb", "Ga", "Ga", "Sb", "Sb", "Ga", "Ga", "Sb", "Sb", "Ga", "Ga", "Sb", "Sb", "Ga", "Ga", "Sb", "Sb", "Ni", "Ga", "Ga", "Ni", "Ni", "Ge", "Ge", "Ni", "Ni", "Ge", "Ge", "Ni", "Ni", "Ge", "Ge", "Ni", "Ni", "Ge", "Ge", "Ni", "Ni", "Ge", "Ge", "Ni", "Ni", "Ge", "Ge", "Ni", "Ni", "Ge", "Ge"], "cartesian_positions_angstrom": [[0.122, 1.204, -15.512], [0.123, 5.559, -15.445], [-3.158, 3.519, -14.69], [2.341, 5.233, -14.579], [-1.085, 7.338, -14.134], [-0.913, 3.084, -14.009], [1.09, 2.052, -13.388], [-0.34, 5.268, -13.078], [1.716, 4.286, -12.537], [-2.413, 4.33, -12.42], [-0.243, 8.195, -12.132], [-1.977, 2.113, -11.939], [-1.779, 6.519, -11.512], [-2.112, 4.582, -9.968], [2.145, 4.138, -9.985], [0.02, 0.028, -8.476], [-0.01, 4.308, -8.39], [-0.006, 2.148, -6.878], [0.02, 6.523, -6.916], [-2.168, 2.168, -5.366], [2.168, 2.168, -5.366], [-2.168, 4.336, -3.833], [2.168, 4.336, -3.833], [0.0, 0.0, -2.3], [0.0, 4.336, -2.3], [0.0, 2.168, -0.766], [0.0, 6.504, -0.766], [-2.168, 2.168, 0.766], [2.168, 2.168, 0.766], [-2.168, 4.336, 2.3], [2.168, 4.336, 2.3], [0.0, 0.0, 3.833], [0.0, 4.336, 3.833], [0.0, 2.168, 5.366], [0.0, 6.504, 5.366], [-2.166, 2.178, 6.906], [2.169, 2.164, 6.892], [2.165, 4.332, 8.42], [-2.135, 4.35, 8.449], [4.339, 4.33, 9.932], [0.036, 4.359, 10.016], [-0.165, 2.139, 11.494], [0.129, 6.55, 11.527], [-2.178, 2.361, 12.97], [2.231, 2.162, 13.154], [-0.745, 3.992, 13.767], [0.07, 1.75, 14.052], [0.101, 6.076, 14.164], [2.212, 4.99, 14.545], [-3.727, 3.926, 14.698], [2.539, 2.885, 15.426], [-1.826, 2.774, 15.616], [-0.772, 5.161, 16.151], [0.428, 2.521, 16.294], [1.479, 4.74, 16.931], [-2.923, 4.724, 16.952], [3.58, 3.684, 17.411], [1.734, 6.884, 17.83], [-0.418, 5.823, 18.428], [-0.487, 1.521, 18.313], [0.563, 3.714, 18.895], [-2.615, 5.567, 19.201], [2.763, 3.477, 19.692], [-1.577, 3.475, 19.792], [0.524, 6.791, 20.392], [3.073, 5.602, 20.635], [0.833, 4.559, 21.178], [-3.491, 4.6, 21.225], [1.896, 2.476, 21.747], [-1.293, 4.267, 22.089], [-0.257, 6.432, 22.644], [-0.258, 2.165, 22.647], [1.857, 5.459, 23.212], [4.389, 4.247, 23.461]]}}, {"contact_face": "(001)", "contact_strains_percent": [5.8, -2.9], "area_angstrom2": 112.8, "formula": "Ga49Ge60Ni73Sb42", "electron_barrier_eV": 0.32, "hole_barrier_eV": 0.21, "interface_energy_J_per_m2": 0.96, "depth_of_the_deepest_atom_whose_bonding_differs_from_the_bulks_angstrom": 4.5, "k_mesh": [4, 2, 1], "largest_force_eV_per_angstrom": 0.09, "relaxation_settled": true, "thickest_mixed_layer_angstrom": 1.4, "contact_atoms": 133, "contact_atoms_over_3.6_angstrom_from_the_semiconductors": 80, "structure_from_the_learned_potential": {"lattice_angstrom": [[8.672, 0.0, 0.0], [0.0, 13.008, 0.0], [1.245, 5.59, 37.939]], "species": ["Ni", "Ni", "Ni", "Ni", "Ni", "Ni", "Ge", "Ge", "Ge", "Ge", "Ge", "Ge", "Ni", "Ge", "Ge", "Ge", "Ge", "Ge", "Ni", "Ge", "Ni", "Ni", "Ni", "Ni", "Ni", "Ni", "Ni", "Ga", "Ga", "Ni", "Ni", "Ni", "Ga", "Ga", "Ga", "Ga", "Sb", "Sb", "Sb", "Sb", "Sb", "Sb", "Ga", "Ga", "Ga", "Ga", "Ga", "Ga", "Sb", "Sb", "Sb", "Sb", "Sb", "Sb", "Ga", "Ga", "Ga", "Ga", "Ga", "Ga", "Sb", "Sb", "Sb", "Sb", "Sb", "Sb", "Ga", "Ga", "Ga", "Ga", "Ga", "Ga", "Sb", "Sb", "Sb", "Sb", "Sb", "Sb", "Ga", "Ga", "Ga", "Ga", "Ga", "Ga", "Sb", "Sb", "Sb", "Sb", "Sb", "Sb", "Ga", "Ga", "Ga", "Ga", "Ga", "Ga", "Sb", "Sb", "Sb", "Sb", "Sb", "Sb", "Ga", "Ga", "Ga", "Ga", "Ga", "Ga", "Sb", "Sb", "Sb", "Sb", "Sb", "Sb", "Ni", "Ga", "Ni", "Ga", "Ga", "Ni", "Ga", "Ga", "Ga", "Ni", "Ni", "Ni", "Ga", "Ni", "Ni", "Ni", "Ni", "Ni", "Ge", "Ge", "Ge", "Ge", "Ge", "Ge", "Ni", "Ni", "Ge", "Ge", "Ge", "Ge", "Ge", "Ge", "Ni", "Ni", "Ni", "Ni", "Ni", "Ni", "Ni", "Ni", "Ni", "Ni", "Ni", "Ni", "Ge", "Ge", "Ge", "Ge", "Ge", "Ge", "Ge", "Ge", "Ge", "Ge", "Ge", "Ge", "Ni", "Ni", "Ni", "Ni", "Ni", "Ni", "Ni", "Ni", "Ni", "Ni", "Ni", "Ni", "Ge", "Ge", "Ge", "Ge", "Ge", "Ge", "Ge", "Ge", "Ge", "Ge", "Ge", "Ge", "Ni", "Ni", "Ni", "Ni", "Ni", "Ni", "Ni", "Ni", "Ni", "Ni", "Ni", "Ni", "Ge", "Ge", "Ge", "Ge", "Ge", "Ge", "Ge", "Ge", "Ge", "Ge", "Ge", "Ge", "Ni", "Ni", "Ni", "Ni", "Ni", "Ni"], "cartesian_positions_angstrom": [[1.641, 5.574, -15.069], [7.69, 1.147, -15.047], [4.636, 10.057, -15.014], [1.836, 12.122, -14.983], [4.638, 3.444, -15.074], [7.567, 7.764, -14.997], [5.295, 7.682, -14.475], [2.341, 9.752, -14.445], [7.996, 5.399, -14.423], [5.439, 1.192, -14.34], [2.381, 3.243, -14.307], [8.202, 11.875, -14.129], [6.89, 3.277, -13.842], [2.622, 6.867, -13.484], [2.892, 0.49, -13.357], [8.56, 9.167, -13.286], [5.273, 4.901, -13.295], [5.559, 11.41, -13.206], [0.661, 4.198, -12.974], [8.622, 1.961, -12.972], [0.243, 6.865, -12.918], [3.204, 11.201, -12.841], [3.039, 4.692, -12.489], [6.524, 8.383, -12.508], [0.87, 12.836, -12.479], [4.596, 6.841, -12.31], [2.033, 8.748, -12.245], [4.346, 9.24, -12.211], [4.315, 2.748, -12.041], [4.864, 0.421, -12.112], [7.506, 10.878, -11.921], [2.027, 2.183, -11.833], [7.039, 6.248, -11.604], [6.674, 2.171, -11.407], [1.218, 10.791, -11.329], [1.574, 6.412, -11.092], [6.65, 12.7, -10.26], [2.084, 0.208, -10.13], [6.674, 9.064, -10.121], [2.145, 4.027, -10.043], [6.531, 4.315, -9.825], [2.174, 8.676, -9.712], [4.407, 12.95, -8.67], [-0.004, 0.046, -8.475], [4.526, 8.763, -8.471], [4.289, 4.317, -8.401], [0.021, 4.281, -8.373], [8.621, 8.681, -8.329], [4.35, 2.091, -6.959], [4.35, 6.543, -6.94], [4.338, 10.898, -6.925], [-0.006, 2.139, -6.862], [-0.002, 6.478, -6.885], [-0.009, 10.893, -6.893], [6.504, 10.84, -5.366], [6.504, 2.168, -5.366], [6.504, 6.504, -5.366], [2.168, 10.84, -5.366], [2.168, 2.168, -5.366], [2.168, 6.504, -5.366], [6.504, 13.008, -3.833], [6.504, 4.336, -3.833], [6.504, 8.672, -3.833], [2.168, 13.008, -3.833], [2.168, 4.336, -3.833], [2.168, 8.672, -3.833], [0.0, 8.672, -2.3], [0.0, 0.0, -2.3], [0.0, 4.336, -2.3], [4.336, 8.672, -2.3], [4.336, 0.0, -2.3], [4.336, 4.336, -2.3], [0.0, 10.84, -0.766], [0.0, 2.168, -0.766], [0.0, 6.504, -0.766], [4.336, 10.84, -0.766], [4.336, 2.168, -0.766], [4.336, 6.504, -0.766], [2.168, 6.504, 0.766], [2.168, 10.84, 0.766], [2.168, 2.168, 0.766], [6.504, 6.504, 0.766], [6.504, 10.84, 0.766], [6.504, 2.168, 0.766], [2.168, 8.672, 2.3], [2.168, 13.008, 2.3], [2.168, 4.336, 2.3], [6.504, 8.672, 2.3], [6.504, 13.008, 2.3], [6.504, 4.336, 2.3], [4.336, 4.336, 3.833], [4.336, 8.672, 3.833], [4.336, 0.0, 3.833], [0.0, 4.336, 3.833], [0.0, 8.672, 3.833], [0.0, 0.0, 3.833], [4.336, 6.504, 5.366], [4.336, 10.84, 5.366], [4.336, 2.168, 5.366], [0.0, 6.504, 5.366], [0.0, 10.84, 5.366], [0.0, 2.168, 5.366], [6.526, 2.206, 6.864], [6.51, 6.575, 6.895], [6.484, 10.89, 6.874], [2.177, 2.224, 6.901], [2.156, 6.306, 6.934], [2.177, 10.927, 6.974], [1.909, 8.601, 8.339], [6.752, 4.362, 8.332], [6.101, 8.748, 8.429], [6.481, 13.04, 8.461], [2.078, 4.2, 8.71], [2.635, 0.266, 8.73], [2.167, 10.94, 9.478], [4.615, 3.68, 9.661], [3.939, 8.847, 9.694], [8.159, 9.573, 10.078], [0.134, 0.183, 10.223], [4.707, 0.543, 10.219], [4.107, 6.582, 10.248], [7.746, 2.856, 10.378], [4.463, 11.159, 10.349], [6.945, 11.662, 10.571], [1.345, 2.292, 10.71], [1.631, 8.854, 10.823], [1.158, 6.496, 10.926], [5.958, 9.324, 11.094], [3.003, 4.65, 11.241], [2.475, 12.971, 11.318], [5.71, 2.599, 11.485], [5.524, 5.12, 11.582], [6.503, 7.181, 11.659], [1.245, 10.958, 11.786], [3.465, 2.144, 11.824], [6.25, 0.42, 11.97], [0.865, 4.123, 12.016], [3.715, 8.815, 12.011], [8.04, 5.797, 12.57], [8.237, 12.407, 12.604], [6.902, 10.458, 12.847], [0.912, 1.462, 12.995], [0.968, 8.129, 13.002], [3.928, 12.3, 13.064], [3.901, 5.967, 13.079], [6.795, 3.79, 13.114], [4.421, 3.571, 13.555], [1.662, 5.729, 13.664], [7.372, 8.15, 13.657], [4.687, 10.102, 13.684], [7.321, 1.548, 13.76], [1.718, 12.28, 13.769], [5.965, 12.373, 14.208], [5.977, 5.831, 14.216], [3.016, 1.454, 14.196], [0.249, 10.194, 14.121], [3.097, 7.961, 14.188], [0.17, 3.639, 14.274], [5.282, 1.696, 14.895], [5.406, 8.163, 14.901], [2.481, 3.778, 14.87], [8.272, 12.517, 14.968], [2.567, 10.303, 14.839], [8.27, 6.071, 14.916], [7.909, 2.339, 15.988], [7.975, 8.936, 15.901], [5.039, 4.48, 15.87], [2.168, 0.176, 15.976], [5.084, 11.014, 15.94], [2.178, 6.653, 15.914], [7.342, 4.7, 16.564], [7.338, 11.21, 16.628], [4.477, 6.838, 16.542], [1.543, 2.523, 16.59], [4.448, 0.348, 16.6], [1.604, 9.014, 16.539], [5.869, 2.548, 17.157], [5.937, 9.023, 17.153], [3.022, 4.677, 17.116], [0.113, 0.363, 17.16], [3.034, 11.178, 17.128], [0.129, 6.898, 17.094], [6.475, 0.18, 17.803], [6.51, 6.668, 17.754], [3.583, 2.332, 17.793], [0.734, 10.977, 17.759], [3.63, 8.814, 17.735], [0.711, 4.505, 17.761], [6.841, 3.858, 18.839], [6.811, 10.356, 18.864], [3.956, 5.994, 18.811], [1.048, 1.669, 18.86], [3.923, 12.5, 18.851], [1.069, 8.175, 18.811], [7.419, 1.493, 19.479], [7.453, 7.96, 19.461], [4.531, 3.672, 19.47], [1.629, 12.3, 19.46], [4.509, 10.14, 19.436], [1.657, 5.821, 19.43], [5.944, 12.331, 20.067], [6.002, 5.847, 20.017], [3.086, 1.48, 20.049], [0.181, 10.153, 20.014], [3.106, 7.96, 20.0], [0.215, 3.638, 20.048], [5.39, 1.724, 20.653], [5.392, 8.183, 20.616], [2.508, 3.88, 20.694], [8.259, 12.512, 20.663], [2.46, 10.275, 20.653], [8.308, 5.962, 20.671], [7.93, 2.34, 21.76], [7.975, 8.779, 21.678], [5.111, 4.57, 21.737], [2.131, 0.167, 21.713], [4.964, 10.972, 21.707], [2.248, 6.631, 21.708], [7.441, 4.678, 22.456], [7.252, 11.192, 22.321], [4.538, 6.89, 22.371], [1.53, 2.575, 22.379], [4.47, 0.353, 22.288], [1.583, 8.948, 22.393]]}, "structure_relaxed_in_r2scan": {"lattice_angstrom": [[8.672, 0.0, 0.0], [0.0, 13.008, 0.0], [1.25, 5.594, 37.966]], "species": ["Ni", "Ni", "Ni", "Ni", "Ni", "Ni", "Ge", "Ge", "Ge", "Ge", "Ge", "Ge", "Ni", "Ge", "Ge", "Ge", "Ge", "Ge", "Ni", "Ge", "Ni", "Ni", "Ni", "Ni", "Ni", "Ni", "Ni", "Ga", "Ga", "Ni", "Ni", "Ni", "Ga", "Ga", "Ga", "Ga", "Sb", "Sb", "Sb", "Sb", "Sb", "Sb", "Ga", "Ga", "Ga", "Ga", "Ga", "Ga", "Sb", "Sb", "Sb", "Sb", "Sb", "Sb", "Ga", "Ga", "Ga", "Ga", "Ga", "Ga", "Sb", "Sb", "Sb", "Sb", "Sb", "Sb", "Ga", "Ga", "Ga", "Ga", "Ga", "Ga", "Sb", "Sb", "Sb", "Sb", "Sb", "Sb", "Ga", "Ga", "Ga", "Ga", "Ga", "Ga", "Sb", "Sb", "Sb", "Sb", "Sb", "Sb", "Ga", "Ga", "Ga", "Ga", "Ga", "Ga", "Sb", "Sb", "Sb", "Sb", "Sb", "Sb", "Ga", "Ga", "Ga", "Ga", "Ga", "Ga", "Sb", "Sb", "Sb", "Sb", "Sb", "Sb", "Ni", "Ga", "Ni", "Ga", "Ga", "Ni", "Ga", "Ga", "Ga", "Ni", "Ni", "Ni", "Ga", "Ni", "Ni", "Ni", "Ni", "Ni", "Ge", "Ge", "Ge", "Ge", "Ge", "Ge", "Ni", "Ni", "Ge", "Ge", "Ge", "Ge", "Ge", "Ge", "Ni", "Ni", "Ni", "Ni", "Ni", "Ni", "Ni", "Ni", "Ni", "Ni", "Ni", "Ni", "Ge", "Ge", "Ge", "Ge", "Ge", "Ge", "Ge", "Ge", "Ge", "Ge", "Ge", "Ge", "Ni", "Ni", "Ni", "Ni", "Ni", "Ni", "Ni", "Ni", "Ni", "Ni", "Ni", "Ni", "Ge", "Ge", "Ge", "Ge", "Ge", "Ge", "Ge", "Ge", "Ge", "Ge", "Ge", "Ge", "Ni", "Ni", "Ni", "Ni", "Ni", "Ni", "Ni", "Ni", "Ni", "Ni", "Ni", "Ni", "Ge", "Ge", "Ge", "Ge", "Ge", "Ge", "Ge", "Ge", "Ge", "Ge", "Ge", "Ge", "Ni", "Ni", "Ni", "Ni", "Ni", "Ni"], "cartesian_positions_angstrom": [[1.63, 5.593, -15.081], [7.712, 1.16, -15.05], [4.64, 10.052, -15.057], [1.865, 12.114, -14.989], [4.672, 3.426, -15.123], [7.581, 7.756, -14.992], [5.308, 7.695, -14.456], [2.351, 9.728, -14.449], [7.965, 5.372, -14.418], [5.462, 1.168, -14.388], [2.412, 3.251, -14.325], [8.224, 11.886, -14.142], [6.869, 3.223, -13.817], [2.613, 6.847, -13.474], [2.94, 0.494, -13.368], [8.562, 9.183, -13.276], [5.269, 4.886, -13.337], [5.58, 11.368, -13.249], [0.661, 4.17, -13.023], [8.617, 1.93, -12.927], [0.217, 6.854, -12.917], [3.207, 11.181, -12.877], [3.01, 4.663, -12.487], [6.544, 8.38, -12.47], [0.929, 12.829, -12.498], [4.594, 6.815, -12.338], [2.024, 8.736, -12.248], [4.345, 9.219, -12.236], [4.363, 2.722, -12.122], [4.959, 0.398, -12.174], [7.513, 10.911, -11.932], [2.056, 2.206, -11.85], [7.004, 6.219, -11.628], [6.689, 2.178, -11.368], [1.256, 10.8, -11.327], [1.552, 6.452, -11.074], [6.617, 12.688, -10.23], [2.052, 0.227, -10.119], [6.673, 9.114, -10.11], [2.148, 4.044, -10.06], [6.538, 4.329, -9.811], [2.129, 8.699, -9.673], [4.372, 12.95, -8.662], [-0.021, 0.056, -8.475], [4.511, 8.763, -8.479], [4.282, 4.328, -8.419], [0.042, 4.292, -8.374], [8.588, 8.684, -8.302], [4.347, 2.099, -6.966], [4.349, 6.545, -6.943], [4.335, 10.892, -6.918], [-0.008, 2.147, -6.859], [-0.006, 6.479, -6.872], [-0.014, 10.903, -6.883], [6.504, 10.84, -5.366], [6.504, 2.168, -5.366], [6.504, 6.504, -5.366], [2.168, 10.84, -5.366], [2.168, 2.168, -5.366], [2.168, 6.504, -5.366], [6.504, 13.008, -3.833], [6.504, 4.336, -3.833], [6.504, 8.672, -3.833], [2.168, 13.008, -3.833], [2.168, 4.336, -3.833], [2.168, 8.672, -3.833], [0.0, 8.672, -2.3], [0.0, 0.0, -2.3], [0.0, 4.336, -2.3], [4.336, 8.672, -2.3], [4.336, 0.0, -2.3], [4.336, 4.336, -2.3], [0.0, 10.84, -0.766], [0.0, 2.168, -0.766], [0.0, 6.504, -0.766], [4.336, 10.84, -0.766], [4.336, 2.168, -0.766], [4.336, 6.504, -0.766], [2.168, 6.504, 0.766], [2.168, 10.84, 0.766], [2.168, 2.168, 0.766], [6.504, 6.504, 0.766], [6.504, 10.84, 0.766], [6.504, 2.168, 0.766], [2.168, 8.672, 2.3], [2.168, 13.008, 2.3], [2.168, 4.336, 2.3], [6.504, 8.672, 2.3], [6.504, 13.008, 2.3], [6.504, 4.336, 2.3], [4.336, 4.336, 3.833], [4.336, 8.672, 3.833], [4.336, 0.0, 3.833], [0.0, 4.336, 3.833], [0.0, 8.672, 3.833], [0.0, 0.0, 3.833], [4.336, 6.504, 5.366], [4.336, 10.84, 5.366], [4.336, 2.168, 5.366], [0.0, 6.504, 5.366], [0.0, 10.84, 5.366], [0.0, 2.168, 5.366], [6.519, 2.185, 6.856], [6.513, 6.568, 6.87], [6.479, 10.875, 6.88], [2.185, 2.204, 6.926], [2.158, 6.277, 6.973], [2.18, 10.913, 6.984], [1.86, 8.595, 8.313], [6.817, 4.357, 8.26], [6.104, 8.703, 8.418], [6.438, 13.006, 8.468], [2.088, 4.154, 8.777], [2.668, 0.228, 8.739], [2.234, 10.916, 9.495], [4.704, 3.799, 9.688], [3.936, 8.816, 9.666], [8.217, 9.702, 10.003], [0.093, 0.25, 10.22], [4.68, 0.413, 10.308], [4.14, 6.564, 10.216], [7.704, 2.94, 10.41], [4.542, 11.061, 10.247], [6.944, 11.688, 10.596], [1.305, 2.365, 10.721], [1.65, 8.856, 10.822], [1.156, 6.495, 10.922], [6.042, 9.28, 11.025], [2.997, 4.658, 11.286], [2.322, 13.069, 11.278], [5.674, 2.614, 11.508], [5.521, 5.14, 11.665], [6.566, 7.148, 11.569], [1.253, 10.973, 11.764], [3.443, 2.158, 11.82], [6.264, 0.451, 11.993], [0.865, 4.15, 12.067], [3.76, 8.782, 12.001], [8.037, 5.803, 12.605], [8.264, 12.425, 12.595], [6.883, 10.488, 12.816], [0.928, 1.474, 12.978], [0.96, 8.137, 12.984], [3.936, 12.333, 12.922], [3.894, 6.06, 13.048], [6.78, 3.784, 13.133], [4.404, 3.596, 13.6], [1.653, 5.75, 13.698], [7.346, 8.168, 13.599], [4.634, 10.133, 13.675], [7.338, 1.538, 13.78], [1.746, 12.279, 13.74], [5.958, 12.371, 14.223], [5.954, 5.837, 14.258], [3.002, 1.493, 14.223], [0.221, 10.191, 14.132], [3.059, 8.005, 14.216], [0.156, 3.65, 14.31], [5.284, 1.703, 14.898], [5.399, 8.202, 14.89], [2.479, 3.822, 14.896], [8.286, 12.531, 14.962], [2.554, 10.346, 14.848], [8.259, 6.088, 14.922], [7.901, 2.305, 15.992], [7.953, 8.919, 15.878], [5.029, 4.451, 15.878], [2.169, 0.148, 15.95], [5.076, 10.997, 15.922], [2.188, 6.636, 15.921], [7.35, 4.7, 16.564], [7.341, 11.22, 16.613], [4.503, 6.841, 16.525], [1.546, 2.532, 16.586], [4.454, 0.359, 16.602], [1.605, 9.029, 16.522], [5.885, 2.541, 17.206], [5.94, 9.041, 17.168], [3.032, 4.687, 17.162], [0.136, 0.356, 17.186], [3.048, 11.176, 17.158], [0.141, 6.913, 17.098], [6.471, 0.146, 17.818], [6.511, 6.652, 17.772], [3.573, 2.312, 17.795], [0.724, 10.957, 17.769], [3.621, 8.786, 17.735], [0.71, 4.477, 17.785], [6.843, 3.901, 18.848], [6.79, 10.397, 18.856], [3.964, 6.032, 18.815], [1.047, 1.706, 18.856], [3.917, 12.547, 18.848], [1.062, 8.22, 18.798], [7.404, 1.5, 19.464], [7.432, 7.98, 19.444], [4.513, 3.676, 19.45], [1.605, 12.308, 19.462], [4.456, 10.165, 19.417], [1.646, 5.824, 19.423], [5.923, 12.338, 20.087], [5.991, 5.857, 20.042], [3.067, 1.489, 20.072], [0.149, 10.171, 20.033], [3.085, 7.966, 20.007], [0.199, 3.651, 20.076], [5.389, 1.741, 20.662], [5.384, 8.227, 20.617], [2.51, 3.916, 20.716], [8.25, 12.555, 20.68], [2.44, 10.312, 20.672], [8.319, 6.017, 20.686], [7.939, 2.308, 21.768], [8.001, 8.764, 21.697], [5.118, 4.541, 21.724], [2.141, 0.17, 21.728], [4.956, 10.951, 21.713], [2.27, 6.622, 21.725], [7.473, 4.668, 22.434], [7.247, 11.228, 22.32], [4.57, 6.882, 22.36], [1.548, 2.579, 22.384], [4.487, 0.349, 22.306], [1.606, 8.954, 22.389]]}}], "notes_on_the_results": {"notes": ["the search could add or remove atoms at the chemical potentials given, as if from a reservoir, and the interface energy includes what that gained; had the two crystals been their only source, with pure elements left over, the same cells would give 1.19 J/m², or less if those elements reacted in turn", "the calculated gap is 0.2 to 0.4 eV narrower than the measured one"]}, "run_times": ["structure search with the learned potential PET-MAD, 3 runs (74 to 224 atoms): 298 to 944 s each on 16 vCPUs (Intel Xeon).", "r²SCAN relaxation in our DFT code (74 atoms): 99 s on 16 vCPUs (Intel Xeon).", "r²SCAN single point in our DFT code (74 atoms): 200 s on 16 vCPUs (AMD EPYC).", "r²SCAN relaxation in our DFT code (224 atoms): 213 s on 60 vCPUs (AMD EPYC).", "r²SCAN single point in our DFT code (224 atoms): 273 s on 60 vCPUs (AMD EPYC)."]}